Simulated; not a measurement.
{"formula": "SrFeOS", "space_group": "P2_1/m", "property": "electronic permittivity and Born charges", "method": {"name": "HSE06 perturbation theory, with the ions held, on the structure from r²SCAN, in its magnetic order", "program": "dft", "known_error": "In our tests of HSE06 on 15 magnetic insulators, beside four in which it gave no value or didn't finish, the electronic permittivity was typically 6% from the measured one, and no crystal's mean error was much over 10%, except in two compounds of Eu, whose values were 20 and 51% too high."}, "notes": ["The indices and the reflectance, at normal incidence, hold well below the gap and above the vibrations, and the polarisability is by Clausius and Mossotti's relation. A single permittivity is a mean over directions, and the single index and the reflectance follow from the mean electronic permittivity. The principal indices are listed lowest first, and the birefringence is their spread.", "Tensors have x along a and y in the plane of a and b, and a Born tensor is that of the atom at its site's listed position, with a row for each direction of the field.", "The structure's stability wasn't tested in HSE06.", "The remaining notes are on the crystal's structure and ground state.", "r²SCAN can choose the wrong magnetic order, or give one to a crystal that really has none.", "r²SCAN puts the magnetic metals Cr, Fe and Co too low in energy beside many of their compounds, so this crystal's energy above the hull may be too high."], "caution": "Some of these results are doubtful; see the notes after them.", "structure": {"cell": {"a": 3.746, "b": 4.471, "c": 8.614, "beta": 96.86}, "sites": [["Sr", "2e", 0.1865, 0.25, 0.3108], ["Fe", "2e", 0.2647, 0.25, 0.9417], ["O", "2e", 0.7853, 0.25, 0.0307], ["S", "2e", 0.295, 0.25, 0.6641]], "relaxed_in": "r²SCAN", "starting_structure": "a calculated one from the Open Quantum Materials Database"}, "values": {"electronic_permittivity": 4.69, "refractive_index": 2.16, "principal_refractive_indices": [2.153, 2.163, 2.179], "birefringence": 0.027, "reflectance_below_the_gap": 0.135, "electronic_polarisability_Å3_per_formula_unit": 9.43, "electronic_permittivity_tensor": [[4.63, 0, 0], [0, 4.75, 0], [0, 0, 4.68]], "born_charges_e": [{"site": "Sr", "mean": 2.51, "tensor": [[2.34, 0, 0.09], [0, 2.69, 0], [0.1, 0, 2.5]]}, {"site": "Fe", "mean": 2.15, "tensor": [[2.66, 0, -0.03], [0, 2.27, 0], [0.12, 0, 1.53]]}, {"site": "O", "mean": -2.46, "tensor": [[-2.98, 0, -0.11], [0, -2.57, 0], [-0.25, 0, -1.83]]}, {"site": "S", "mean": -2.21, "tensor": [[-2.02, 0, 0.05], [0, -2.39, 0], [0.03, 0, -2.2]]}]}, "ground_state": {"method": "r²SCAN", "program": "dft", "energy_above_hull_meV_per_atom": 220, "magnetic_order": "antiferromagnetic", "kind_of_order_is_decided_in_this_method": false}, "notes_on_the_results": {"notes": ["Where the gap without exact exchange is narrow or closed, as it is here, HSE06's electronic permittivity can be far off.", "The remaining notes are on the crystal's structure and ground state.", "The crystal's relaxation began in space group P4/nmm with 8 atoms in the primitive cell, and didn't keep that symmetry.", "The magnetic order is undecided, since the states that were compared may fill their orbitals differently.", "Against the structure on which the magnetic orders were first compared, the lowest one's relaxation strains the crystal by up to 12.2% and shifts atoms by up to 0.30 Å.", "Without a U, the gap in r²SCAN of a compound with moments on an open d shell can be several times too narrow."]}, "run_times": {"this_property": ["HSE06 single point (16 atoms, 32 k-points, spin-polarised): 2.3 min on 16 vCPUs (Intel Xeon).", "HSE06 DFPT permittivity and Born charges with their ground state (16 atoms, 32 k-points, further k-points of its own for the field's response, spin-polarised): 16 min on 32 vCPUs (Intel Xeon).", "Together these used 8.9 vCPU-hours."]}}